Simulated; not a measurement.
{"formula": "Au2SbSe", "space_group": "R-3m", "property": "Bader charges", "method": {"name": "r²SCAN, with Bader's analysis of the density", "program": "our DFT code", "known_error": "In our tests on over 100 crystals, our DFT code's and VASP's mean charges of an element differed by 0.01 e in the median, and by about 0.3 e at most, in perchlorates, where our DFT code's match a calculation with all the electrons."}, "notes": ["A Bader charge is not an oxidation state: in a salt it's usually smaller, and in an alloy it also counts how the atoms share the space.", "Our own script averages the atoms' charges, and gives any maximum of the density on a bond between two like atoms of a non-metal or metalloid to those atoms.", "Electrons between the atoms, as in an electride, count as an atom's unless the density has a maximum there.", "The values leave out spin–orbit coupling."], "values": {"mean_charges_e": {"Au": -0.22, "Sb": 0.75, "Se": -0.31}, "mean_basin_volumes_Å3": {"Au": 22.1, "Sb": 21.0, "Se": 21.6}}, "structure": {"cell": {"a": 3.912, "c": 19.676}, "sites": [["Au", "6c", 0, 0, 0.2485], ["Sb", "3a", 0, 0, 0], ["Se", "3b", 0, 0, 0.5]], "relaxed_in": "r²SCAN", "starting_structure": "a calculated one from the Alexandria database"}, "ground_state": {"method": "r²SCAN", "program": "our DFT code", "energy_above_hull_meV_per_atom": 114, "magnetic_order": "none"}, "run_times": {"this_property": ["Our DFT code, r²SCAN single point with Bader charges (4 atoms, 2,916 k-points): 35 s on 4 vCPUs (Intel Xeon)."]}}